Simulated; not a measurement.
{"formula": "Ba8CoNb6O24", "space_group": "P-3m1", "property": "refractive index and optical absorption", "method": {"name": "r²SCAN+U by independent particles, moved to HSE06's gap, without excitons, local fields, phonons or spin–orbit coupling", "program": "dft", "known_error": "We have no test on magnets, and in our tests on 54 other crystals with direct gaps over 1.2 eV, it missed the refractive index measured below the gap by 3% on average."}, "notes": ["In a magnet one shift for all transitions is crude, and those within an ion's own shell, which colour many such crystals, are missing.", "The onsets share the error of HSE06's gap. In our tests on 44 magnetic insulators of 3d metals, HSE06 missed the measured gap, mostly an edge of absorption, by 0.7 eV on average, and was usually too wide.", "The remaining notes are on the crystal's structure and ground state.", "In our tests on oxides, the gap in r²SCAN with a U missed measured ones by 0.5 eV on average, and was about as often too wide as too narrow.", "r²SCAN+U can choose the wrong magnetic order, or give one to a crystal that really has none."], "caution": "The crystal's structure or ground state is in some doubt; see the notes after the results.", "structure": {"cell": {"a": 5.801, "c": 18.928}, "sites": [["Ba", "2c", 0, 0, 0.1857], ["Ba", "2d", "1/3", "2/3", 0.0616], ["Ba", "2d", "1/3", "2/3", 0.4559], ["Ba", "2d", "1/3", "2/3", 0.6824], ["Co", "1a", 0, 0, 0], ["Nb", "2c", 0, 0, 0.3853], ["Nb", "2d", "1/3", "2/3", 0.2535], ["Nb", "2d", "1/3", "2/3", 0.8786], ["O", "6i", 0.1637, 0.8363, 0.5707], ["O", "6i", 0.1692, 0.8308, 0.3072], ["O", "6i", 0.1726, 0.8274, 0.9342], ["O", "6i", 0.4988, 0.5012, 0.1871]], "relaxed_in": "r²SCAN+U (U = 2.3 eV on Co)", "starting_structure": "a calculated one from the Materials Project"}, "values": {"refractive_index_at_long_wavelengths": 2.16, "electronic_permittivity": 4.66, "refractive_index_at_589_nm": 2.22, "refractive_index_at_589_nm_by_polarisation": {"across c": 2.25, "along c": 2.17}, "birefringence_at_long_wavelengths": 0.07, "birefringence_at_589_nm": 0.076, "abbe_number": 24, "onset_of_direct_absorption_at_1_per_μm_eV": 3.95, "onset_above_band_gap_eV": 0.67, "onset_of_direct_absorption_at_10_per_μm_eV": 4.64, "direct_absorption_at_589_nm_per_μm": 0, "efficiency_of_an_ideal_solar_cell_0.5_μm_thick_by_direct_absorption_percent": 0.2}, "ground_state": {"method": "r²SCAN+U", "program": "dft", "energy_above_hull_meV_per_atom": 0, "magnetic_order": "ferromagnetic", "kind_of_order_is_decided_in_this_method": false}, "notes_on_the_results": {"notes": ["Every transition is moved up by 0.75 eV, which makes the least direct gap 3.63 eV, as in HSE06. The band gap in HSE06 is 3.28 eV, and without phonons nothing is absorbed between the two.", "The transition across r²SCAN+U's least direct gap, at M, is forbidden or nearly so: its Kane energy 2|p|²/m is under 0.01 eV. The first transition at that point whose mean Kane energy is 1 eV or more lies 1.27 eV higher.", "Direct absorption that is under 1 per μm, but can still matter in a thick piece, begins at the least direct gap of 3.63 eV.", "Some polarisation reaches 1 per μm at 3.83 eV, and at 4.02 eV all of them do, a spread of 0.20 eV. By axis, it is first reached at 3.89 eV across c and 4.02 eV along c.", "Up to 11 eV, the mean ε₂, smoothed by 0.1 eV, has peaks of 7.6 at 6.5 eV and 5.6 at 9.2 eV.", "The remaining notes are on the crystal's structure and ground state.", "The magnetic order is undecided, since the lowest states are too close to rank with confidence.", "The gap depends on the order: in r²SCAN+U and on the same k-points, another state, with opposed spins and no net moment, has a gap that is 0.20 eV wider."]}, "run_times": {"this_property": ["HSE06 single point with band energies (39 atoms, 12 k-points, bands at 5 k-points, spin-polarised): 4.2 min on 16 vCPUs (Intel Xeon).", "r²SCAN+U single point with independent-particle optics (39 atoms, 80 k-points, 20-point k-mesh for the optics, 354 bands, k·p interpolation between the k-points, spin-polarised): 3.8 min on 16 vCPUs (Intel Xeon).", "r²SCAN+U single point with independent-particle optics (39 atoms, 80 k-points, 1 k-point for the optics, 136 empty bands, spin-polarised): 4.1 min on 16 vCPUs (Intel Xeon).", "Together these used 3.2 vCPU-hours."]}}